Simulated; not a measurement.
{"formula": "MnRh2Ir", "space_group": "I-4m2", "property": "relaxed structure and formation energy", "method": {"name": "r²SCAN", "program": "dft", "known_error": "On magnetic metals in our tests, it missed measured formation enthalpies by 0.08 eV per atom and volumes by 2% on average. Its competing phases and elements may have used any of our builds. Put on one zero, their energies agreed within 0.13 meV per atom in nine of ten, but about one magnetic run in fifty ended in another state."}, "notes": ["A learned potential took the relaxation's first steps, and DFT finished it. No distortion of lower symmetry was looked for, except any that an order of spins or orbitals brings, so the crystal may be unstable against one.", "The values with spin–orbit coupling rest on a further run, with no atom moved and the spins started along c. All the others leave it out.", "The hull is built from a list of measured and predicted phases of these elements, in the same method. Most of those were relaxed by a learned potential and then loosely by DFT, which in a few left the potential's cell as it was.", "In our tests the cohesive energies of 22 transition metals missed by 0.4 eV per atom on average, and a compound carries its elements' errors in proportion.", "The states at the Fermi level are averaged over about 0.1 eV.", "A label such as Rh1 counts that element's sites, in the structure's order.", "The formation energy is relative to antiferromagnetic δ-Mn (lower in r²SCAN than its usual form), fcc Rh and fcc Ir.", "Our list of phases has no other structure of this formula, so none was compared.", "r²SCAN can give a metal moments that are too large, or that the real one lacks, and can choose the wrong order."], "structure": {"cell": {"a": 3.805, "c": 7.627}, "sites": [["Mn", "2a", 0, 0, 0], ["Rh", "2b", 0, 0, 0.5], ["Rh", "2c", 0, 0.5, 0.25], ["Ir", "2d", 0, 0.5, 0.75]], "relaxed_in": "r²SCAN", "before_relaxation": {"source": "a calculated one from the Alexandria database", "space_group": "I-4m2", "cell": {"a": 3.818, "c": 7.607}, "sites": [["Mn", "2a", 0, 0, 0], ["Rh", "2b", 0, 0, 0.5], ["Rh", "2c", 0, 0.5, 0.25], ["Ir", "2d", 0, 0.5, 0.75]]}}, "values": {"formation_energy_eV_per_atom": -0.23, "energy_above_hull_meV_per_atom": 15, "cohesive_energy_eV_per_atom": 5.54, "band_gap_eV": 0.0, "states_at_fermi_level_per_eV_per_atom": 1.1, "unenhanced_sommerfeld_coefficient_mJ_per_K2_per_mol_of_atoms": 2.59, "density_g_per_cm3": 13.62, "volume_Å3_per_atom": 13.8, "magnetic_order": "antiferromagnetic", "kind_of_order_is_decided_in_this_method": true, "net_moment_μB_per_formula_unit": 0.0, "formation_energy_with_spin_orbit_eV_per_atom": -0.234, "band_gap_with_spin_orbit_eV": 0.0, "states_at_fermi_level_with_spin_orbit_per_eV_per_atom": 1.02, "dimensions_of_bonding": 3, "is_polar": false, "nearest_neighbours_Å": {"Mn–Rh": 2.69, "Rh–Ir": 2.69}, "neighbours": {"Mn": "8 Rh at 2.69 Å and 4 Ir at 2.69 Å [cuboctahedron]", "Rh1": "4 Mn at 2.69 Å, 4 Rh at 2.69 Å and 4 Ir at 2.69 Å [cuboctahedron]", "Rh2": "4 Ir at 2.69 Å, 4 Mn at 2.69 Å and 4 Rh at 2.69 Å [cuboctahedron]", "Ir": "8 Rh at 2.69 Å and 4 Mn at 2.69 Å [cuboctahedron]"}, "shortest_distances_of_other_pairs_Å": {"Mn–Mn": 3.81, "Ir–Ir": 3.81}, "lowest_mixture_of_other_formulas": [{"formula": "MnRh7", "space_group": "Fm-3m", "share_of_atoms": 0.444, "formation_energy_eV_per_atom": -0.129, "structure_is_by_analogy": true}, {"formula": "MnIr", "space_group": "P4/mmm", "share_of_atoms": 0.389, "formation_energy_eV_per_atom": -0.471, "structure_is_by_analogy": true}, {"formula": "Rh2Ir", "space_group": "Immm", "share_of_atoms": 0.167, "formation_energy_eV_per_atom": -0.025, "structure_is_from": "Alexandria"}], "energy_above_that_mixture_meV_per_atom": 15}, "run_times": {"relaxation_and_ground_state": ["The learned potential PET-OMat, first guess at the structure, which DFT may not use (4 atoms): 8 s on 4 vCPUs (Intel Xeon).", "r²SCAN single point, 9 runs (spin-polarised): from 8 s (4 atoms, 144 k-points) to 38 s (8 atoms, 810 k-points) on 4 vCPUs (Intel Xeon), summing to 2.9 min.", "r²SCAN single point, 2 runs (spin-polarised, light settings): 21 s (8 atoms, 500 k-points) and 39 s (16 atoms, 256 k-points) on 16 vCPUs (Intel Xeon).", "r²SCAN relaxation (4 atoms, 800 k-points, spin-polarised, 5 steps): 29 s on 4 vCPUs (Intel Xeon).", "r²SCAN relaxation, 3 runs (spin-polarised, 4 steps): from 17 s (8 atoms, 384 k-points) to 36 s (8 atoms, 810 k-points) on 16 vCPUs (Intel Xeon), summing to 77 s.", "r²SCAN single point with band energies (8 atoms, 810 k-points, bands at 175 k-points, spin-polarised): 28 s on 16 vCPUs (Intel Xeon).", "r²SCAN single point with density of states (8 atoms, 216 k-points, 1,728-point k-mesh for the density of states, spin-polarised): 16 s on 16 vCPUs (Intel Xeon).", "r²SCAN+SOC single point with density of states (8 atoms, 216 k-points, 1,728-point k-mesh for the density of states): 43 s on 16 vCPUs (Intel Xeon).", "Together these used 74 vCPU-minutes."]}}